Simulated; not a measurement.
{"formula": "HfPd12In3", "space_group": "P4/mmm", "property": "plasma frequency and Fermi velocity", "method": {"name": "r²SCAN", "program": "The DFT code and BoltzTraP2 26.3.1", "known_error": "In our tests on 28 metals, its plasma frequencies missed the measured ones by 13% in the median and were mostly too high, most of all in the magnets Fe and FeSn, at 1.7 and 2.6 times the measured."}, "notes": ["BoltzTraP2 interpolated the bands from 207 irreducible k-points. The sums over the Fermi surface are at 300 K, without spin–orbit coupling. The plasma frequency is Drude's, unscreened. All electrons are taken to have one mean free path λ, which isn't calculated. Correlations that make electrons heavier are left out."], "values": {"plasma_frequency_eV": 3.55, "rms_fermi_velocity_1e5_m_per_s": 3.63, "resistivity_times_mean_free_path_1e-16_ohm_m2": 16.9, "lowest_plasma_frequency_eV": 2.2, "highest_plasma_frequency_eV": 4.06, "resistivity_times_mean_free_path_along_best_axis_1e-16_ohm_m2": 13.8, "resistivity_times_mean_free_path_along_worst_axis_1e-16_ohm_m2": 30.5}, "structure": {"cell": {"a": 3.989, "c": 16.036}, "sites": [["Hf", "1a", 0, 0, 0], ["Pd", "1c", 0.5, 0.5, 0], ["Pd", "1d", 0.5, 0.5, 0.5], ["Pd", "2h", 0.5, 0.5, 0.2474], ["Pd", "4i", 0, 0.5, 0.1219], ["Pd", "4i", 0, 0.5, 0.3745], ["In", "1b", 0, 0, 0.5], ["In", "2g", 0, 0, 0.2511]], "relaxed_in": "r²SCAN", "starting_structure": "a calculated one from the Alexandria database"}, "ground_state": {"method": "r²SCAN", "program": "dft", "energy_above_hull_meV_per_atom": 17, "magnetic_order": "none"}, "notes_on_the_results": {"notes": ["The plasma frequency is 4.06 eV in the ab plane and 2.20 along c, with a root mean square of 3.55. On their own k-mesh, these sums have 0.58 states per eV and atom at the Fermi level.", "The resistivity times λ is 13.8 × 10⁻¹⁶ Ω m² in the ab plane and 30.5 along c, with a harmonic mean of 16.9."]}, "run_times": {"this_property": ["r²SCAN single point with band energies, 5 runs (16 atoms, 196 k-points): from 11 s (bands at 40 k-points) to 43 s (bands at 320 k-points) on 16 vCPUs (AMD EPYC), summing to 2.2 min.", "BoltzTraP2, band interpolation and Boltzmann transport, 3 runs (16 atoms): from 4 s (12 bands, 40 irreducible k-points) to 4 s (12 bands, 207 irreducible k-points) on 4 vCPUs (AMD EPYC), summing to 12 s.", "Together these used 37 vCPU-minutes."]}}